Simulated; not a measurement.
{"formula": "Mg6MnRh5", "space_group": "Cmmm", "property": "electric field gradients and quadrupole couplings", "method": {"name": "r²SCAN", "program": "dft", "known_error": "In our tests on 74 crystals, none a known magnet or with a U, 83 quadrupole couplings lay typically 10% from the measured ones, but small ones can be far off, and in four salts with nearly degenerate d orbitals Fe's Mössbauer splittings were mostly 1.6 to 3 times too large."}, "notes": ["The gradients are for atoms at rest. Vzz is the tensor's principal value of largest size. A coupling is the size of eQVzz/h, for the isotope's tabulated quadrupole moment Q (Stone, IAEA, INDC(NDS)-0833, 2021). A site's number counts its element's sites in the structure's order.", "The gradients are those of the magnetic state, whose order, uneven filling of the orbitals or slight distortion can give a site a gradient or an asymmetry that the structure's symmetry forbids. Where it makes a site's atoms differ, the largest is given. An NQR line leaves out the hyperfine field of that order, which would split it.", "The remaining notes are on the crystal's structure and ground state.", "r²SCAN can give a metal moments that are too large, or that the real one lacks, and can choose the wrong order."], "values": {"sites": {"Mg1": {"Vzz_1e21_V_per_m2": 0.74, "asymmetry": 0.51, "isotope": "25Mg", "quadrupole_coupling_size_MHz": 3.55, "highest_NQR_line_MHz": 1.02}, "Mg2": {"Vzz_1e21_V_per_m2": -0.36, "asymmetry": 0.65, "isotope": "25Mg", "quadrupole_coupling_size_MHz": 1.74, "highest_NQR_line_MHz": 0.487}, "Mn": {"Vzz_1e21_V_per_m2": 2.29, "asymmetry": 0.38, "Vzz_axis": "along c", "isotope": "55Mn", "quadrupole_coupling_size_MHz": 18.2, "highest_NQR_line_MHz": 5.33}, "Rh1": {"Vzz_1e21_V_per_m2": 4.87, "asymmetry": 0.21}, "Rh2": {"Vzz_1e21_V_per_m2": -2.5, "asymmetry": 0.51}, "Rh3": {"Vzz_1e21_V_per_m2": 0.42, "asymmetry": 0.13}}}, "structure": {"cell": {"a": 4.385, "b": 13.251, "c": 6.259}, "sites": [["Mg", "4k", 0, 0, 0.2676], ["Mg", "8n", 0, 0.3262, 0.2556], ["Mn", "2b", 0.5, 0, 0], ["Rh", "2c", 0.5, 0, 0.5], ["Rh", "4i", 0, 0.1551, 0], ["Rh", "4j", 0, 0.1642, 0.5]], "relaxed_in": "r²SCAN", "starting_structure": "a calculated one from the Alexandria database"}, "ground_state": {"method": "r²SCAN", "program": "dft", "energy_above_hull_meV_per_atom": 13, "magnetic_order": "antiferromagnetic"}, "notes_on_the_results": {"notes": ["By Löwdin's projections, Mn's d orbitals hold 5.55 electrons, and dxy + dx²−y² − (dxz + dyz)/2 − dz² is +0.04, with z along the axis of Vzz. These counts move charge from anions to cations, so they compare only between sites with like neighbours, and to about 0.03 electron. A positive imbalance makes Vzz more positive, but uneven p orbitals, which aren't counted, often outweigh it.", "At Mg1, Mg2, Rh1, Rh2 and Rh3, a coarser mesh of k-points may change the gradient by up to a quarter, or by 0.04 × 10²¹ V/m² where it is small."]}, "run_times": {"this_property": ["r²SCAN single point with electric field gradients, 2 runs (24 atoms, spin-polarised): 39 s (288 k-points) and 76 s (576 k-points) on 16 vCPUs (AMD EPYC).", "r²SCAN single point (24 atoms, 288 k-points, spin-polarised): 65 s on 16 vCPUs (AMD EPYC).", "Together these used 48 vCPU-minutes."]}}